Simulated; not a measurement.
{"formula": "Sr2Tc2Ge2N", "space_group": "C2/m", "property": "optical response and colour of a metal", "method": {"name": "r²SCAN", "program": "dft", "known_error": "In our tests on 21 metals, its reflectance near 633 nm missed the measured one by 4 percentage points in the median, but by 19 to 28 in copper, TiN and AuAl₂, and in an earlier test by 38 in VN."}, "notes": ["The spectrum is that of independent particles, without local fields or spin–orbit coupling. The free electrons' damping isn't calculated, but taken as 0.1 eV. The transitions between bands are smeared by 0.1 eV, and their lifetimes, which would smooth peaks and dips, are left out.", "A reflectance is a flat surface's at normal incidence, and the colour is that of its mirror reflection in daylight. They and ε are means over polarisations. The film is free-standing and has that mean ε, and the sunlight is AM1.5G. The sphere is far smaller than the wavelength, and a value for a range is a mean over photon energy. The dip is the lowest clear local minimum from 390 to 750 nm, and its place is only rough.", "The lowest plasmon is taken as the first energy at which ε₁ rises through zero with an ε₂ under 2, or under 5 if that zero is sharp. The strongest peak of energy loss can lie far higher. Over 8 eV ε₁ often grazes zero, so the plasmon can be many eV wide, and another zero could have counted. Its energy hasn't been tested against measurement."], "values": {"unscreened_plasma_energy_of_free_electrons_eV": 2.9, "least_unscreened_plasma_energy_over_polarisations_eV": 1.92, "polarisation_of_plasmon_and_onset": "in the direction in which the crystal conducts best", "lowest_plasmon_eV": 14.05, "interband_onset_eV": null, "reflectance_percent": {"450 nm": 42, "550 nm": 44, "633 nm": 46, "650 nm": 46}, "permittivity_at_633_nm": {"ε1": 4.2, "ε2": 15}, "dip_in_reflectance": {"wavelength_nm": 460, "reflectance_percent": 42}, "interband_ε2": {"0.5 eV": 27, "0.75 eV": 18, "1 eV": 20, "1.25 eV": 17, "1.5 eV": 14, "2 eV": 15, "3 eV": 12, "5 eV": 4.9}, "colour_CIELAB": {"L*": 73, "a*": 1, "b*": 3, "C*": 3}, "sunlight_absorbed_by_an_opaque_piece_percent": 53, "daylight_through_a_10_nm_film_percent": 32, "width_of_hyperbolic_range_eV": 0.0, "absorption_of_a_small_sphere_in_water_um2_per_um3": {"400 to 700 nm": 14, "700 to 1350 nm": 6.9}, "mean_interband_ε2_from_800_to_2500_nm": 18}, "structure": {"cell": {"a": 11.408, "b": 4.014, "c": 7.49, "beta": 124.05}, "sites": [["Sr", "4i", 0.4382, 0, 0.6932], ["Tc", "4i", 0.1856, 0, 0.0658], ["Ge", "4i", 0.1775, 0, 0.7271], ["N", "2a", 0, 0, 0]], "relaxed_in": "r²SCAN", "starting_structure": "a guess, made by putting other elements into another crystal's structure, and relaxing or resizing it with learned potentials"}, "ground_state": {"method": "r²SCAN", "program": "dft", "energy_above_hull_meV_per_atom": 0, "magnetic_order": "none"}, "notes_on_the_results": {"notes": ["The free electrons' plasma energy is 2.90 eV (4.0 along b, 2.4 at 60° from c and 1.9 at 26° from a). The plasmon is given for light polarised in the direction in which the crystal conducts best. That polarisation's ε₁ first rises through zero at 1.33 eV, but with an ε₂ of 12 that is too damped to count as a plasmon. The lowest zero that is sharp, or has little loss, is the plasmon at 14.05 eV.", "For light polarised in the direction in which the crystal conducts best, the ε₂ of the transitions between bands is already over 1 at 0.3 eV, the lowest energy that is looked at, so no onset is given. A clear window, in which it stays under 1 just above the plasmon, is looked for only where the plasmon lies under 5 eV.", "At 633 nm, by axis, ε is −3.9 + 19i at 3° from a, 7.6 + 19i along b and 8.9 + 8.1i nearly perpendicular to the ab plane. Depending on the polarisation, the reflectance runs from 34 to 57%, a contrast of 24 points by the unrounded values.", "Between 0.5 and 5 eV, a small sphere of it in water absorbs with its most prominent peak at 1.36 eV, where its cross-section for each volume is 8.4 μm² per μm³ and ε is 0.77 + 12i for the polarisation that absorbs most. By 5 eV that cross-section has risen further, to 73. The sphere's plasmon needs ε₁ near −3.5 and a small ε₂.", "From 1.77 eV to 4.14 eV, ε₁ is negative for one polarisation and positive for another, and that is the widest of several such stretches. But to count as hyperbolic it has to be larger in size than ε₂ in both, and no such range is 0.05 eV wide. Within that stretch it comes nearest at 3.54 eV, where ε is −4.0 + 13i at 21° from a and 3.5 + 11i at 13° from c."]}, "run_times": {"this_property": ["r²SCAN single point with independent-particle optics (7 atoms, 450 k-points, 105 bands, k·p interpolation between the k-points): 2.3 min on 4 vCPUs (Intel Xeon)."]}}